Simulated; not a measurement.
{"formula": "SrMgPd4Sb2", "space_group": "R-3m", "property": "orbital make-up of the electronic states", "method": {"name": "r²SCAN, with Löwdin's projections of the states", "program": "our DFT code", "known_error": "In our tests on 61 crystals, our DFT code and VASP agreed within 0.05 eV on a centre and 1 point on a share nine times in ten, but another choice of orbitals often changes a share by 10 to 60% of itself, and typically moves a centre by 0.1 eV, or by 0.3 for an early metal's d and 0.7 for a metal's p."}, "notes": ["Our DFT code projects the states on free atoms' orbitals, made orthogonal by Löwdin's method, and our own script averages over energy, so counts and shares are approximate.", "A shell's centre is the mean energy of the middle 80% of its filled states, over all its element's atoms, and its marks are the means around their 10% and 90% points. Its count includes its share of the bonds, so a formally empty shell has one too.", "Energies are from the Fermi level, and states are counted down to −12 eV, or −17 for Sb 5s and Sb 5p. A shell may have gaps between its marks, so its centre is a mean and needn't be a level. Weight in a distant band can pull a mark far out, and the centre too.", "Densities of states are of both spins, and are converged to about 5%, except beside narrow peaks and in dips. Those at the Fermi level are averaged over about 0.1 eV, so beside a steep edge they take in its tail.", "The rest of the states lies in shells that aren't named, such as most elements' outer s, or in no orbital, as between the atoms. Most metals' empty p shells aren't projected on, so their neighbours' counts and shares take in part of that weight.", "The empty d shell of Sr is projected on for the shares, and not for the counts.", "The d shell of Sr is wide enough to take in part of the neighbours' states, so its weight at the Fermi level can be too high.", "These states are calculated without spin–orbit coupling, which would split Sb 5p."], "structure": {"cell": {"a": 4.531, "c": 27.408}, "sites": [["Sr", "3a", 0, 0, 0], ["Mg", "3b", 0, 0, 0.5], ["Pd", "6c", 0, 0, 0.1398], ["Pd", "6c", 0, 0, 0.4075], ["Sb", "6c", 0, 0, 0.243]], "relaxed_in": "r²SCAN", "starting_structure": "a calculated one from the Alexandria database"}, "values": {"filled_shells": {"Pd 4d": {"electrons_per_atom": 9.5, "centre_eV": -3.05, "lower_mark_eV": -4.6, "upper_mark_eV": -1.6}, "Sb 5s": {"electrons_per_atom": 1.6, "centre_eV": -9.94, "lower_mark_eV": -10.7, "upper_mark_eV": -4.1}, "Sb 5p": {"electrons_per_atom": 3.8, "centre_eV": -3.47, "lower_mark_eV": -5.7, "upper_mark_eV": -0.4}}, "states_at_the_fermi_level_per_eV_per_atom": 0.39, "mean_states_per_eV_per_atom_in_ranges_from_the_fermi_level": {"−1.5 to 0 eV": 0.52, "−0.3 to 0 eV": 0.55, "0 to 0.3 eV": 0.3, "0 to 1.5 eV": 0.27}, "shares_at_the_fermi_level_percent": {"Sb 5p": 39, "Pd 4d": 38, "Sr 4d": 9, "Sb 5s": 3, "the rest": 11}, "states_at_the_fermi_level_per_eV_per_atom_of_its_element": {"Sr 4d": 0.29, "Pd 4d": 0.3, "Sb 5s": 0.048, "Sb 5p": 0.62}}, "ground_state": {"method": "r²SCAN", "program": "our DFT code", "energy_above_hull_meV_per_atom": 75, "magnetic_order": "none"}, "notes_on_the_results": {"notes": ["Within 1.5 eV of the Fermi level the density of states, per eV and atom and averaged over about 0.1 eV, is highest (0.78) at −1.00 eV. It stays above half of that from −1.18 to +0.03 eV. Within 1.5 eV of the Fermi level it is lowest (0.21) at +0.50 eV."]}, "run_times": {"this_property": ["Our DFT code, r²SCAN single point with density of states, 2 runs (8 atoms, 9×9×9 k-mesh, 17×17×17 k-mesh for the density of states): 30 s each on 16 vCPUs (AMD EPYC).", "Of these, the runs added for the analysis of the shells (methods run: r²SCAN) used 8.0 vCPU-minutes.", "Of these, the runs added for the analysis of the Fermi level (methods run: r²SCAN) used 8.0 vCPU-minutes.", "A calculation may also rest on runs that weren't added for it."]}}